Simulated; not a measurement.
{"formula": "TiPd9In2", "space_group": "P4/mmm", "property": "Bader charges", "method": {"name": "r²SCAN, with Bader's analysis of the density", "program": "our DFT code", "known_error": "In our tests on over 100 crystals, our DFT code's and VASP's mean charges of an element differed by 0.01 e in the median, and by about 0.3 e at most, in perchlorates, where our DFT code's match a calculation with all the electrons."}, "notes": ["Sites are numbered by element in the order of the structure's list, and are given only where an element's atoms differ by 0.05 e or more.", "A Bader charge is not an oxidation state: in a salt it's usually smaller, and in an alloy it also counts how the atoms share the space.", "Our own script averages the atoms' charges, and gives any maximum of the density on a bond between two like atoms of a non-metal or metalloid to those atoms.", "Electrons between the atoms, as in an electride, count as an atom's unless the density has a maximum there."], "structure": {"cell": {"a": 3.96, "c": 11.918}, "sites": [["Ti", "1a", 0, 0, 0], ["Pd", "1c", 0.5, 0.5, 0], ["Pd", "2e", 0, 0.5, 0.5], ["Pd", "2h", 0.5, 0.5, 0.3279], ["Pd", "4i", 0, 0.5, 0.1572], ["In", "2g", 0, 0, 0.3324]], "relaxed_in": "r²SCAN", "starting_structure": "a calculated one from the Alexandria database"}, "values": {"mean_charges_e": {"Ti": 1.6, "Pd": -0.36, "In": 0.83}, "charges_of_unlike_sites_e": {"Pd1": -0.43, "Pd2": -0.29, "Pd3": -0.31, "Pd4": -0.41}, "mean_basin_volumes_Å3": {"Ti": 9.6, "Pd": 16.5, "In": 14.7}}, "ground_state": {"method": "r²SCAN", "program": "our DFT code", "energy_above_hull_meV_per_atom": 11, "magnetic_order": "none"}, "run_times": {"this_property": ["Our DFT code, r²SCAN single point with Bader charges (12 atoms, 486 k-points): 36 s on 4 vCPUs (AMD EPYC)."]}}